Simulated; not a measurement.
{"formula": "Sc3MnAl3Sn2", "space_group": "P-62m", "property": "electric field gradients and quadrupole couplings", "method": {"name": "r²SCAN", "program": "dft", "known_error": "In our tests on 74 crystals, none a known magnet or with a U, 83 quadrupole couplings lay typically 10% from the measured ones, but small ones can be far off, and in four salts with nearly degenerate d orbitals Fe's Mössbauer splittings were mostly 1.6 to 3 times too large."}, "notes": ["The gradients are for atoms at rest. Vzz is the tensor's principal value of largest size. A coupling is the size of eQVzz/h, for the isotope's tabulated quadrupole moment Q (Stone, IAEA, INDC(NDS)-0833, 2021).", "Spin–orbit coupling is left out, which can move the gradients at and beside Sn. In our tests it moved some heavy elements' by next to nothing, and Bi's in Bi₂Se₃ by over half.", "The gradients are those of the magnetic state, whose order, uneven filling of the orbitals or slight distortion can give a site a gradient or an asymmetry that the structure's symmetry forbids. Where it makes a site's atoms differ, the largest is given. An NQR line leaves out the hyperfine field of that order, which would split it.", "The remaining notes are on the crystal's structure and ground state.", "r²SCAN can give a metal moments that are too large, or that the real one lacks, and can choose the wrong order."], "caution": "Some of these results are doubtful; see the notes after them.", "structure": {"cell": {"a": 7.024, "c": 4.132}, "sites": [["Sc", "3f", 0.3987, 0, 0], ["Mn", "1a", 0, 0, 0], ["Al", "3g", 0.7725, 0, 0.5], ["Sn", "2d", "1/3", "2/3", 0.5]], "relaxed_in": "r²SCAN", "starting_structure": "a calculated one from the Alexandria database"}, "values": {"sites": {"Sc": {"Vzz_1e21_V_per_m2": 0.59, "asymmetry": 0.62, "isotope": "45Sc", "quadrupole_coupling_size_MHz": 3.13, "highest_NQR_line_MHz": 0.643}, "Mn": {"Vzz_1e21_V_per_m2": -0.49, "asymmetry": 0.0, "isotope": "55Mn", "quadrupole_coupling_size_MHz": 3.87, "highest_NQR_line_MHz": 1.16}, "Al": {"Vzz_1e21_V_per_m2": -2.01, "asymmetry": 0.19, "Vzz_axis": "along c", "isotope": "27Al", "quadrupole_coupling_size_MHz": 7.12, "highest_NQR_line_MHz": 2.12}, "Sn": {"Vzz_1e21_V_per_m2": -9.25, "asymmetry": 0.0}}}, "ground_state": {"method": "r²SCAN", "program": "dft", "energy_above_hull_meV_per_atom": 59, "magnetic_order": "antiferromagnetic"}, "notes_on_the_results": {"notes": ["By Löwdin's projections, Al's p orbital along the axis of Vzz holds 0.99 electrons, and the two across it 0.74 each on average. These counts move charge from anions to cations, so they compare only between sites with like neighbours, and to about 0.03 electron. In our tests such counts followed large changes of a gradient, but not always those of about 10%.", "At Sc, Mn and Sn, a coarser mesh of k-points may change the gradient by up to a quarter, or by 0.04 × 10²¹ V/m² where it is small."]}, "run_times": {"this_property": ["r²SCAN single point with electric field gradients, 2 runs (18 atoms, spin-polarised): 20 s (294 k-points) and 37 s (648 k-points) on 16 vCPUs (AMD EPYC).", "r²SCAN single point (18 atoms, 294 k-points, spin-polarised): 28 s on 16 vCPUs (AMD EPYC).", "Together these used 23 vCPU-minutes."]}}